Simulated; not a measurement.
{"formula": "Y3O3S", "space_group": "R-3", "property": "lattice thermal conductivity", "of": {"temperature_K": 600}, "method": {"name": "the phonons' Boltzmann equation with three-phonon, four-phonon and isotope scattering, and wave-like tunnelling between branches, on forces from r²SCAN", "program": "The DFT code, phono3py 4.13 and FourPhonon 1.3, with our own scripts for the force constants", "known_error": "In our test of r²SCAN near 300 K on 44 crystals that are bonded in three dimensions, it lay typically 13% above single crystals' measured values and 50% above polycrystals', and one in ten was off by a factor of 2."}, "notes": ["The crystal is taken as perfectly ordered, and any mixing of its elements on one kind of site, as in a solid solution, would usually lower the conductivity, and greatly if their masses differ widely.", "The conductivity is a mean over directions, for the perfect lattice as it is at 0 K, whether or not that survives to this temperature.", "The force constants were fitted to the forces in 100 randomly displaced supercells, with Born charges found by perturbation theory with r²SCAN.", "The strongest bonds set the cubic forces' share, which says little of a loosely held atom.", "The carriers' medians are weighted by the heat that each mode carries, and that of the free path needn't be the product of the other two. These medians follow whichever modes still carry the heat, so more scattering can raise them.", "Branches are counted from the lowest at each wavevector.", "The phonons' mesh has 729 wavevectors, and a listed mode's share of the heat is that of all its equivalent wavevectors together. The modes nearest Γ also stand for the longer waves that the mesh misses, so their shares, and those of the lowest frequencies, depend on the mesh.", "Tunnelling between branches is in the conductivity, and is left out of the shares of the heat and of the medians.", "Wavevectors q are in the reciprocal axes of the conventional cell."], "structure": {"cell": {"a": 6.538, "c": 19.648}, "sites": [["Y", "18f", -0.0003, 0.3337, 0.427], ["O", "18f", 0.0009, 0.6695, 0.1228], ["S", "6c", 0, 0, 0.3332]], "relaxed_in": "r²SCAN", "starting_structure": "a calculated one from the Alexandria database"}, "values": {"conductivity_W_per_m_K": 5.7, "conductivity_by_axis_W_per_m_K": {"a": 6.5, "b": 6.5, "c": 4.2}, "isotopically_pure_conductivity_W_per_m_K": 5.7, "conductivity_in_100_nm_grains_W_per_m_K": 4.0, "conductivity_by_axis_within_one_100_nm_grain_W_per_m_K": {"a": 4.8, "b": 4.8, "c": 2.6}, "frequency_below_which_heat_is_carried_in_100_nm_grains_cm-1": {"50%": 86, "90%": 186}, "percent_of_heat_by_the_lowest_three_branches_in_100_nm_grains": 70, "lattice_thermal_diffusivity_mm2_per_s": 2.5, "isochoric_heat_capacity_MJ_per_m3_K": 2.28, "heat_carriers": {"median_free_path_nm": 30, "median_speed_km_per_s": 3.2, "median_lifetime_ps": 9.0, "percent_of_heat_capacity_that_carries_half_the_heat": 1.1}, "frequency_below_which_heat_is_carried_cm-1": {"50%": 72, "90%": 163}, "percent_of_heat_by_frequency_cm-1": {"0 to 25": 3, "25 to 50": 25, "50 to 75": 23, "75 to 100": 19, "100 to 125": 10, "125 to 150": 7, "150 to 175": 3, "175 to 200": 3, "200 to 225": 2, "over 225": 4}, "percent_of_heat_by_branch": {"1": 26, "2": 23, "3": 30, "4": 2, "5": 3, "6": 2, "7 to 42": 15}, "modes_that_carry_the_most_heat": [{"branch": 3, "at": "q = (1/9, 0, 0)", "equivalent_wavevectors": 6, "frequency_cm-1": 42, "speed_km_per_s": 6.4, "lifetime_ps": 38, "percent_of_heat": 7.5}, {"branch": 3, "at": "q = (0, 0, 1/3)", "equivalent_wavevectors": 2, "frequency_cm-1": 34, "speed_km_per_s": 5.9, "lifetime_ps": 65, "percent_of_heat": 3.4}, {"branch": 1, "at": "q = (2/9, −1/9, 1/3)", "equivalent_wavevectors": 6, "frequency_cm-1": 44, "speed_km_per_s": 3.3, "lifetime_ps": 71, "percent_of_heat": 2.5}, {"branch": 3, "at": "q = (0, 1/9, 1/3)", "equivalent_wavevectors": 6, "frequency_cm-1": 54, "speed_km_per_s": 6.0, "lifetime_ps": 16, "percent_of_heat": 2.4}, {"branch": 3, "at": "q = (1/9, 0, 1/3)", "equivalent_wavevectors": 6, "frequency_cm-1": 54, "speed_km_per_s": 6.0, "lifetime_ps": 15, "percent_of_heat": 2.3}, {"branch": 2, "at": "q = (0, 1/9, 1/3)", "equivalent_wavevectors": 6, "frequency_cm-1": 31, "speed_km_per_s": 3.5, "lifetime_ps": 39, "percent_of_heat": 2.0}, {"branch": 2, "at": "q = (1/9, 0, 1/3)", "equivalent_wavevectors": 6, "frequency_cm-1": 31, "speed_km_per_s": 3.5, "lifetime_ps": 37, "percent_of_heat": 1.9}, {"branch": 2, "at": "q = (1/9, 0, 0)", "equivalent_wavevectors": 6, "frequency_cm-1": 25, "speed_km_per_s": 3.8, "lifetime_ps": 19, "percent_of_heat": 1.3}], "heat_capacity_weighted_anharmonic_linewidth_percent_of_frequency": 2.7, "cubic_forces_at_classical_thermal_displacements_percent_of_harmonic": 20, "four_phonon_percent_of_heat_carrying_phonons_scattering": 5, "tunnelling_percent_of_conductivity": 7}, "ground_state": {"method": "r²SCAN", "program": "dft", "energy_above_hull_meV_per_atom": 28, "magnetic_order": "none"}, "notes_on_the_results": {"notes": ["The conductivity would be 5% higher without four-phonon scattering, and unchanged in the relaxation-time approximation.", "Our own correction for the longest sound waves, which phono3py's mesh samples poorly, gives 10% of the conductivity.", "The grains' walls are taken to scatter every phonon. The conductivity in grains includes 0.39 W/(m K) of tunnelling, which was calculated again with the walls' scattering added to the modes' widths. The values by axis within one grain include tunnelling.", "Tunnelling isn't calculated again for the mean values without four-phonon scattering and with one isotope of each element, but is held at 0.39 W/(m K).", "By the fitted force constants, the lowest optical mode at Γ is 132 cm⁻¹, with 96% of its kinetic energy on Y; and the lowest mode of the waves that double the cell, at q = (0, 0, 3/2), is 72 cm⁻¹, moving the atoms mostly perpendicular to c, with 87% of its kinetic energy on Y and 13% on O. A mode can be low because its atoms are heavy, so these shares needn't show which atom is held most loosely.", "A separate calculation of its harmonic spectrum, by frozen waves, found no imaginary mode at its own wavevectors.", "The remaining notes are on the crystal's structure and ground state.", "At its size, the gap in r²SCAN is typically 20 to 40% too narrow, by our tests, and can be under half the real one."]}, "run_times": {"this_property": ["Drawing of randomly displaced supercells: 2 s on 4 vCPUs (AMD EPYC).", "r²SCAN single point, 104 runs: from 7 s (42 atoms, 12 k-points) to 25 s (70 atoms, 9 k-points) on 16 vCPUs (AMD EPYC), summing to 24 min.", "r²SCAN DFPT permittivity and Born charges with their ground state (14 atoms, 100 k-points, further k-points of its own for the field's response): 22 s on 16 vCPUs (AMD EPYC).", "phono3py and FourPhonon, phonon Boltzmann transport with three-phonon scattering and randomly sampled four-phonon processes, after a fit of force constants to given forces (14 atoms, 729 three-phonon q-points): 8.5 min on 16 vCPUs (AMD EPYC).", "Together these used 8.7 vCPU-hours."]}}